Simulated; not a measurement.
{"formula": "C18H14HgN4S2", "space_group": "P-1", "property": "electric field gradients and quadrupole couplings", "method": {"name": "r²SCAN+rVV10", "program": "dft", "known_error": "These runs use's own PAW data, which differ from the ground state's."}, "notes": ["The gradients are for atoms at rest. Vzz is the tensor's principal value of largest size. A coupling is the size of eQVzz/h, for the isotope's tabulated quadrupole moment Q (Stone, IAEA, INDC(NDS)-0833, 2021). A site's number counts its element's sites in the structure's order.", "Spin–orbit coupling is left out, which can move the gradients at and beside Hg. In our tests it moved some heavy elements' by next to nothing, and Bi's in Bi₂Se₃ by over half.", "We haven't compared a gradient at Hg with measurement, so the known error doesn't cover it.", "Our tests had no ²H, and no ¹⁴N in a molecule. Where water or a CH₃, NH₃ or NH₄ group turns, a measured coupling is an average, and can be far smaller."], "caution": "Some of these results are doubtful; see the notes after them.", "values": {"sites": {"Hg": {"Vzz_1e21_V_per_m2": -32.4, "asymmetry": 0.99, "isotope": "201Hg", "quadrupole_coupling_size_MHz": 303, "highest_NQR_line_MHz": 174}, "C1": {"Vzz_1e21_V_per_m2": -1.34, "asymmetry": 0.22}, "C2": {"Vzz_1e21_V_per_m2": 3.29, "asymmetry": 0.72}, "C3": {"Vzz_1e21_V_per_m2": 3.27, "asymmetry": 0.73}, "C4": {"Vzz_1e21_V_per_m2": 2.32, "asymmetry": 0.31}, "C5": {"Vzz_1e21_V_per_m2": -1.3, "asymmetry": 0.22}, "C6": {"Vzz_1e21_V_per_m2": -1.87, "asymmetry": 0.67}, "C7": {"Vzz_1e21_V_per_m2": 2.48, "asymmetry": 0.4}, "C8": {"Vzz_1e21_V_per_m2": -1.87, "asymmetry": 0.65}, "C9": {"Vzz_1e21_V_per_m2": 2.19, "asymmetry": 0.29}, "C10": {"Vzz_1e21_V_per_m2": 2.01, "asymmetry": 0.2}, "C11": {"Vzz_1e21_V_per_m2": 2.35, "asymmetry": 0.41}, "C12": {"Vzz_1e21_V_per_m2": 2.46, "asymmetry": 0.72}, "C13": {"Vzz_1e21_V_per_m2": 1.86, "asymmetry": 0.12}, "C14": {"Vzz_1e21_V_per_m2": 2.15, "asymmetry": 0.23}, "C15": {"Vzz_1e21_V_per_m2": -2.71, "asymmetry": 0.35}, "C16": {"Vzz_1e21_V_per_m2": -2.61, "asymmetry": 0.25}, "C17": {"Vzz_1e21_V_per_m2": 2.48, "asymmetry": 0.75}, "C18": {"Vzz_1e21_V_per_m2": 2.17, "asymmetry": 0.19}, "N1": {"Vzz_1e21_V_per_m2": -4.49, "asymmetry": 0.52, "isotope": "14N", "quadrupole_coupling_size_MHz": 2.22, "highest_NQR_line_MHz": 1.95}, "N2": {"Vzz_1e21_V_per_m2": -4.85, "asymmetry": 0.4, "isotope": "14N", "quadrupole_coupling_size_MHz": 2.39, "highest_NQR_line_MHz": 2.04}, "N3": {"Vzz_1e21_V_per_m2": -4.8, "asymmetry": 0.24, "isotope": "14N", "quadrupole_coupling_size_MHz": 2.37, "highest_NQR_line_MHz": 1.93}, "N4": {"Vzz_1e21_V_per_m2": -4.81, "asymmetry": 0.22, "isotope": "14N", "quadrupole_coupling_size_MHz": 2.38, "highest_NQR_line_MHz": 1.91}, "H1": {"Vzz_1e21_V_per_m2": 2.9, "asymmetry": 0.05, "isotope": "2H", "quadrupole_coupling_size_MHz": 0.2, "highest_NQR_line_MHz": 0.153}, "H2": {"Vzz_1e21_V_per_m2": 2.84, "asymmetry": 0.06, "isotope": "2H", "quadrupole_coupling_size_MHz": 0.196, "highest_NQR_line_MHz": 0.15}, "H3": {"Vzz_1e21_V_per_m2": 2.95, "asymmetry": 0.06, "isotope": "2H", "quadrupole_coupling_size_MHz": 0.204, "highest_NQR_line_MHz": 0.156}, "H4": {"Vzz_1e21_V_per_m2": 2.93, "asymmetry": 0.07, "isotope": "2H", "quadrupole_coupling_size_MHz": 0.203, "highest_NQR_line_MHz": 0.156}, "H5": {"Vzz_1e21_V_per_m2": 2.91, "asymmetry": 0.06, "isotope": "2H", "quadrupole_coupling_size_MHz": 0.201, "highest_NQR_line_MHz": 0.154}, "H6": {"Vzz_1e21_V_per_m2": 3.3, "asymmetry": 0.14, "isotope": "2H", "quadrupole_coupling_size_MHz": 0.228, "highest_NQR_line_MHz": 0.179}, "H7": {"Vzz_1e21_V_per_m2": 2.93, "asymmetry": 0.07, "isotope": "2H", "quadrupole_coupling_size_MHz": 0.202, "highest_NQR_line_MHz": 0.155}, "H8": {"Vzz_1e21_V_per_m2": 3.29, "asymmetry": 0.14, "isotope": "2H", "quadrupole_coupling_size_MHz": 0.227, "highest_NQR_line_MHz": 0.178}, "H9": {"Vzz_1e21_V_per_m2": 2.82, "asymmetry": 0.07, "isotope": "2H", "quadrupole_coupling_size_MHz": 0.195, "highest_NQR_line_MHz": 0.15}, "H10": {"Vzz_1e21_V_per_m2": 2.84, "asymmetry": 0.1, "isotope": "2H", "quadrupole_coupling_size_MHz": 0.196, "highest_NQR_line_MHz": 0.152}, "H11": {"Vzz_1e21_V_per_m2": 2.81, "asymmetry": 0.09, "isotope": "2H", "quadrupole_coupling_size_MHz": 0.194, "highest_NQR_line_MHz": 0.15}, "H12": {"Vzz_1e21_V_per_m2": 2.87, "asymmetry": 0.06, "isotope": "2H", "quadrupole_coupling_size_MHz": 0.198, "highest_NQR_line_MHz": 0.151}, "H13": {"Vzz_1e21_V_per_m2": 2.81, "asymmetry": 0.07, "isotope": "2H", "quadrupole_coupling_size_MHz": 0.194, "highest_NQR_line_MHz": 0.149}, "H14": {"Vzz_1e21_V_per_m2": 2.84, "asymmetry": 0.06, "isotope": "2H", "quadrupole_coupling_size_MHz": 0.196, "highest_NQR_line_MHz": 0.15}, "S1": {"Vzz_1e21_V_per_m2": 15.5, "asymmetry": 0.19, "isotope": "33S", "quadrupole_coupling_size_MHz": 26.0, "highest_NQR_line_MHz": 13.1}, "S2": {"Vzz_1e21_V_per_m2": 15.2, "asymmetry": 0.37, "isotope": "33S", "quadrupole_coupling_size_MHz": 25.5, "highest_NQR_line_MHz": 13.1}}}, "structure": {"cell": {"a": 7.361, "b": 8.143, "c": 14.117, "alpha": 102.36, "beta": 91.5, "gamma": 98.09}, "sites": [["Hg", "2i", 0.0269, 0.409, 0.2168], ["C", "2i", 0.0589, 0.722, 0.0083], ["C", "2i", 0.0557, 0.3628, 0.5741], ["C", "2i", 0.1062, 0.2136, 0.0011], ["C", "2i", 0.0958, 0.1338, 0.422], ["C", "2i", 0.1263, 0.6965, 0.4075], ["C", "2i", 0.1346, 0.2936, 0.4857], ["C", "2i", 0.1922, 0.7659, 0.0881], ["C", "2i", 0.1849, 0.1243, 0.9173], ["C", "2i", 0.1789, 0.1421, 0.8208], ["C", "2i", 0.2218, 0.1286, 0.3494], ["C", "2i", 0.2722, 0.7881, 0.4747], ["C", "2i", 0.2955, 0.5986, 0.9601], ["C", "2i", 0.2859, 0.028, 0.7687], ["C", "2i", 0.3423, 0.6886, 0.0571], ["C", "2i", 0.3341, 0.2854, 0.3684], ["C", "2i", 0.354, 0.9418, 0.8333], ["C", "2i", 0.3754, 0.707, 0.3268], ["C", "2i", 0.43, 0.7936, 0.4235], ["N", "2i", 0.1277, 0.6182, 0.9316], ["N", "2i", 0.1954, 0.65, 0.3173], ["N", "2i", 0.2832, 0.3813, 0.4509], ["N", "2i", 0.2958, 0.0032, 0.9222], ["H", "2i", -0.0084, 0.0316, 0.43], ["H", "2i", 0.11, 0.2329, 0.7938], ["H", "2i", 0.1796, 0.8495, 0.157], ["H", "2i", 0.2328, 0.0226, 0.2904], ["H", "2i", 0.2611, 0.8341, 0.5515], ["H", "2i", 0.314, 0.9553, 0.9819], ["H", "2i", 0.3147, 0.0115, 0.693], ["H", "2i", 0.3302, 0.5066, 0.4768], ["H", "2i", 0.3786, 0.5234, 0.9113], ["H", "2i", 0.4397, 0.8431, 0.8231], ["H", "2i", 0.4454, 0.3357, 0.3297], ["H", "2i", 0.4717, 0.6986, 0.0973], ["H", "2i", 0.4605, 0.6851, 0.2654], ["H", "2i", 0.4326, 0.1489, 0.548], ["S", "2i", 0.1911, 0.5244, 0.6549], ["S", "2i", 0.219, 0.2313, 0.1118]], "relaxed_in": "r²SCAN+rVV10", "starting_structure": "a measured one from the Crystallography Open Database"}, "ground_state": {"method": "r²SCAN+rVV10", "program": "dft", "energy_above_hull_meV_per_atom": 247, "magnetic_order": "none"}, "notes_on_the_results": {"notes": ["Where the asymmetry is near 1, Vzz's sign and axis say little.", "The remaining notes are on the crystal's structure and ground state.", "Its volume ends 5% smaller than in the measured structure from which it began. The calculation leaves out thermal and zero-point expansion.", "In our tests on crystals of molecules, so narrow a gap in r²SCAN+rVV10 was typically 25 to 40% narrower than HSE06's, which may itself be too narrow."]}, "run_times": {"this_property": ["r²SCAN+rVV10 single point with electric field gradients (78 atoms, 60 k-points): 90 s on 4 vCPUs (Intel Xeon)."]}}